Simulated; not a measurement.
{"material": "amorphous Zr₀.₆Mg₀.₄O₁.₆ on Si", "family": "amorphous insulators on silicon, germanium and other cubic channels", "design": {"channel": "Si", "host": "Zr", "guest": "Mg", "share": 0.4, "nitrogen": 0}, "what": "one periodic stack of amorphous Zr₀.₆Mg₀.₄O₁.₆ and Si(001), with two interfaces", "formula": "Mg18Zr27O88Si88", "method": "A stack is periodic, with two abrupt interfaces on Si(001), and has no native oxide, interlayer, hydrogen or fixed charge. The insulator has just enough extra anions to take the electrons of the faces' cut bonds. The insulator was melted and quenched between the faces by the learned potential PET-MAD, with every mass set to 25 u, under restraints that keep the channel whole, its back bonds free of anions, the anions apart and the film unpolarised. Then r²SCAN relaxed it for up to about eight steps at one k-point, with the channel's inner planes held, and lined up the two sides by the potentials at their atoms. The insulator's edges are medians over 6 cells of the glass alone, which PET-MAD quenched and r²SCAN relaxed. They are from PBE0 with 1/ε∞ of exact exchange, in one snapshot of PET-MAD's zero-point and 300 K vibrations. The channel's edges are HSE06's at r²SCAN's lattice, with the valence edge raised as spin–orbit coupling raises r²SCAN's. The code is our DFT code, but for the channel's lattice and spin–orbit shift and the glass's ε∞, which are VASP's.", "check_against_measurements": {"summary": "This method failed its check, against internal photoemission from one group on 12 channels and photoemission from seven groups on silicon. Between channels, a change in the insulator's conduction edge over the channel's valence edge was 0.68 eV off (root mean square), where 0.5 was allowed and predicting no change gives 0.70. A change of insulator was 0.69 eV off for electrons, against 0.64, and 0.87 for holes, against 0.92. Without silica, both were about twice as far off as predicting no change. Against internal photoemission, the conduction edges of insulators other than silica lay 0.5 eV too low on silicon, on average, and 0.5 eV too high on germanium. Barriers for holes were 0.7 eV too high on average, and Al₂O₃'s and HfO₂'s on silicon 0.9 to 2.3 eV too high. Nine of the alloy channels weren't compared, SiGe among them. The channel's gap, which the barrier for electrons subtracts, is unchecked, as are the density, the permittivity and the bonds.", "properties": {}}, "caveats": ["The potential feels no long-range field, and it sets where the ions near the interface end up, and so the interface's dipole. Melting eight pairs again in r²SCAN moved their mean barriers by up to 0.7 eV, and the standard errors leave that out.", "A stack has a gap if r²SCAN gives it over 0.3 eV at its one k-point. The others are averaged in, and the mean is unsound if they are the majority.", "By our own rule, a cell is partly crystallised if its cations' strongest Bragg peak is over half a perfect crystal's. Glassy ones have 0.15 to 0.4 of it, and some lie between.", "The hybrid's gaps of these glasses can miss those of real films by about 2 eV either way. Silica's is 9.9 eV against a measured 8.9 (Afanas'ev and Stesmans, 2000)."], "why_null": "On silicon, melts by this potential put the conduction edges of Al₂O₃, AlN and ZrO₂ 0.9 to 1.7 eV below those from internal photoemission, so such melts' barriers are left null where the cations are mostly Al or mostly Zr.", "against_photoemission": "This very pair wasn't compared. In the check's ZrO₂ on Si, the insulator's conduction edge over the channel's valence edge is 0.57 eV below the median of 3 series of measurements (whose values span 1.0 eV), and the barrier for holes is 0.30 eV above the median of 3 series of measurements (whose values span 0.6 eV). This design may miss by another amount.", "this_stack": {"electron_barrier_ev": null, "hole_barrier_ev": null, "r2scan_gap_at_one_k_point_ev": 1.285}, "mean_of_all_stacks": {"electron_barrier_ev": null, "hole_barrier_ev": null, "percent_with_a_gap": 100.0}, "partly_crystallised": false, "strongest_bragg_peak_of_the_cations": 0.447, "mean_atom_of_the_channel_faces": {"bonds_to_insulator_anions": 2.0, "bonds_to_insulator_cations": 0.062, "bonds_along_the_face": 0.0, "share_with_under_four_bonds": 0.0}, "largest_force_left_ev_angstrom": 0.13, "quench_ps": 14.7, "structure_from_learned_potential": {"lattice_angstrom": [[10.88, 0.0, 0.0], [0.0, 10.88, 0.0], [0.0, 0.0, 30.078]], "sites_fractional": [["Si", 0.984, 0.9901, 0.4572], ["Si", 0.2717, 0.2624, 0.4488], ["Si", 0.0173, 0.5187, 0.4503], ["Si", 0.2263, 0.726, 0.4581], ["Si", 0.521, 0.0205, 0.447], ["Si", 0.7289, 0.2268, 0.4508], ["Si", 0.4809, 0.4684, 0.4582], ["Si", 0.7673, 0.773, 0.452], ["Si", 0.1307, 0.3785, 0.4069], ["Si", 0.38, 0.1279, 0.4033], ["Si", 0.129, 0.8783, 0.4126], ["Si", 0.3744, 0.6202, 0.4133], ["Si", 0.6241, 0.3756, 0.4087], ["Si", 0.8795, 0.1261, 0.4082], ["Si", 0.6272, 0.8744, 0.4053], ["Si", 0.8749, 0.6287, 0.407], ["Si", 0.0024, 0.2522, 0.3628], ["Si", 0.2488, 0.9993, 0.363], ["Si", 0.0039, 0.7548, 0.3632], ["Si", 0.2538, 0.5037, 0.3622], ["Si", 0.5038, 0.2542, 0.3603], ["Si", 0.7533, 0.0017, 0.3614], ["Si", 0.4975, 0.7455, 0.3641], ["Si", 0.7491, 0.5016, 0.363], ["Si", 0.125, 0.125, 0.3165], ["Si", 0.375, 0.375, 0.3165], ["Si", 0.125, 0.625, 0.3165], ["Si", 0.375, 0.875, 0.3165], ["Si", 0.625, 0.125, 0.3165], ["Si", 0.875, 0.375, 0.3165], ["Si", 0.625, 0.625, 0.3165], ["Si", 0.875, 0.875, 0.3165], ["Si", 0.0, 0.0, 0.2713], ["Si", 0.25, 0.25, 0.2713], ["Si", 0.0, 0.5, 0.2713], ["Si", 0.25, 0.75, 0.2713], ["Si", 0.5, 0.0, 0.2713], ["Si", 0.75, 0.25, 0.2713], ["Si", 0.5, 0.5, 0.2713], ["Si", 0.75, 0.75, 0.2713], ["Si", 0.125, 0.375, 0.2261], ["Si", 0.375, 0.125, 0.2261], ["Si", 0.125, 0.875, 0.2261], ["Si", 0.375, 0.625, 0.2261], ["Si", 0.625, 0.375, 0.2261], ["Si", 0.875, 0.125, 0.2261], ["Si", 0.625, 0.875, 0.2261], ["Si", 0.875, 0.625, 0.2261], ["Si", 0.0, 0.25, 0.1809], ["Si", 0.25, 0.0, 0.1809], ["Si", 0.0, 0.75, 0.1809], ["Si", 0.25, 0.5, 0.1809], ["Si", 0.5, 0.25, 0.1809], ["Si", 0.75, 0.0, 0.1809], ["Si", 0.5, 0.75, 0.1809], ["Si", 0.75, 0.5, 0.1809], ["Si", 0.125, 0.125, 0.1356], ["Si", 0.375, 0.375, 0.1356], ["Si", 0.125, 0.625, 0.1356], ["Si", 0.375, 0.875, 0.1356], ["Si", 0.625, 0.125, 0.1356], ["Si", 0.875, 0.375, 0.1356], ["Si", 0.625, 0.625, 0.1356], ["Si", 0.875, 0.875, 0.1356], ["Si", 0.9987, 0.9995, 0.0916], ["Si", 0.2546, 0.245, 0.0894], ["Si", 0.0029, 0.4985, 0.0901], ["Si", 0.2511, 0.7479, 0.0879], ["Si", 0.4988, 0.0013, 0.0866], ["Si", 0.7489, 0.2488, 0.0892], ["Si", 0.4986, 0.5009, 0.0901], ["Si", 0.7464, 0.7558, 0.0898], ["Si", 0.1236, 0.3654, 0.0454], ["Si", 0.3811, 0.1301, 0.0382], ["Si", 0.1271, 0.8838, 0.0452], ["Si", 0.371, 0.6147, 0.0414], ["Si", 0.6282, 0.3808, 0.0446], ["Si", 0.8685, 0.1139, 0.0452], ["Si", 0.6187, 0.8724, 0.0397], ["Si", 0.8811, 0.6333, 0.0478], ["Si", 0.0066, 0.2255, 0.002], ["Si", 0.2232, 0.0274, 0.9967], ["Si", 0.9854, 0.7753, 0.002], ["Si", 0.266, 0.459, 0.9977], ["Si", 0.4991, 0.2777, 0.9933], ["Si", 0.7672, 0.9738, 0.994], ["Si", 0.5177, 0.7168, 0.9964], ["Si", 0.741, 0.5294, 0.0035], ["Zr", 0.4593, 0.7727, 0.8821], ["O", 0.0219, 0.2971, 0.5675], ["O", 0.714, 0.2875, 0.7709], ["O", 0.7502, 0.0158, 0.9414], ["Zr", 0.4988, 0.2002, 0.6415], ["Mg", 0.2568, 0.5011, 0.8977], ["Mg", 0.8483, 0.8682, 0.9084], ["O", 0.5324, 0.4971, 0.5089], ["O", 0.6424, 0.3789, 0.8732], ["Zr", 0.1501, 0.1443, 0.5483], ["O", 0.7948, 0.5354, 0.5584], ["O", 0.3294, 0.7961, 0.748], ["O", 0.0039, 0.0319, 0.5094], ["O", 0.3536, 0.4351, 0.6976], ["O", 0.2905, 0.043, 0.5717], ["O", 0.1086, 0.6315, 0.4666], ["O", 0.6568, 0.0321, 0.7398], ["Mg", 0.0159, 0.2503, 0.7512], ["Zr", 0.5132, 0.8052, 0.6389], ["Zr", 0.7914, 0.3324, 0.8355], ["O", 0.7946, 0.1997, 0.8834], ["O", 0.8797, 0.6293, 0.6464], ["O", 0.1449, 0.9326, 0.69], ["O", 0.7225, 0.7279, 0.5], ["O", 0.7013, 0.7738, 0.765], ["O", 0.6845, 0.8408, 0.6606], ["O", 0.1821, 0.4938, 0.9552], ["O", 0.9969, 0.9585, 0.9037], ["O", 0.3584, 0.6679, 0.6395], ["Mg", 0.9228, 0.1098, 0.9172], ["O", 0.4049, 0.5755, 0.8762], ["O", 0.2118, 0.3769, 0.8516], ["O", 0.581, 0.226, 0.6996], ["O", 0.0726, 0.1748, 0.695], ["Zr", 0.9686, 0.5682, 0.9218], ["O", 0.2592, 0.2958, 0.5635], ["O", 0.7894, 0.874, 0.8424], ["O", 0.704, 0.9775, 0.5614], ["O", 0.8173, 0.4806, 0.9599], ["O", 0.2709, 0.7566, 0.5079], ["Mg", 0.7622, 0.1816, 0.7132], ["O", 0.4665, 0.8499, 0.8157], ["O", 0.8907, 0.5936, 0.7304], ["O", 0.5027, 0.1963, 0.5646], ["O", 0.6649, 0.4972, 0.6875], ["Zr", 0.2912, 0.7077, 0.5726], ["O", 0.5152, 0.9567, 0.8977], ["O", 0.8494, 0.6868, 0.8962], ["O", 0.5921, 0.2359, 0.9524], ["O", 0.6469, 0.0961, 0.8226], ["Zr", 0.4774, 0.5306, 0.6629], ["O", 0.9622, 0.4764, 0.4984], ["O", 0.6263, 0.1216, 0.4616], ["O", 0.8165, 0.3391, 0.6108], ["Mg", 0.8497, 0.9182, 0.5319], ["O", 0.4529, 0.8258, 0.5741], ["O", 0.8473, 0.1067, 0.6617], ["O", 0.4597, 0.5666, 0.7795], ["O", 0.099, 0.3918, 0.6503], ["Zr", 0.4227, 0.3695, 0.5535], ["O", 0.4684, 0.9707, 0.4934], ["O", 0.7213, 0.511, 0.8036], ["Zr", 0.0169, 0.7519, 0.6194], ["O", 0.4302, 0.1802, 0.8753], ["Zr", 0.0663, 0.4787, 0.825], ["Mg", 0.3178, 0.4584, 0.7611], ["Mg", 0.7621, 0.3209, 0.9354], ["Mg", 0.7453, 0.9842, 0.6276], ["O", 0.9098, 0.8736, 0.6559], ["O", 0.0984, 0.6834, 0.6908], ["O", 0.1229, 0.8601, 0.7895], ["Mg", 0.7446, 0.5177, 0.6241], ["Zr", 0.5199, 0.0079, 0.5561], ["O", 0.9142, 0.4394, 0.8738], ["Zr", 0.5483, 0.1696, 0.7686], ["Zr", 0.7724, 0.4499, 0.7378], ["O", 0.1165, 0.131, 0.9853], ["O", 0.4632, 0.752, 0.9484], ["O", 0.3226, 0.5249, 0.5661], ["O", 0.9087, 0.8554, 0.7408], ["O", 0.8708, 0.884, 0.4662], ["O", 0.9291, 0.2539, 0.9569], ["O", 0.9313, 0.7916, 0.5637], ["Zr", 0.7845, 0.6886, 0.8309], ["Mg", 0.1376, 0.8586, 0.9131], ["O", 0.1657, 0.562, 0.7754], ["O", 0.106, 0.5899, 0.8789], ["Zr", 0.2911, 0.9207, 0.8031], ["Mg", 0.0058, 0.5251, 0.6815], ["Zr", 0.5985, 0.1167, 0.89], ["O", 0.5243, 0.6942, 0.6977], ["O", 0.0738, 0.0975, 0.6114], ["Mg", 0.2249, 0.2968, 0.6932], ["O", 0.9418, 0.3666, 0.7925], ["O", 0.6324, 0.6218, 0.986], ["Mg", 0.2602, 0.7759, 0.6862], ["O", 0.8869, 0.3376, 0.7025], ["O", 0.4951, 0.3828, 0.6172], ["Zr", 0.8603, 0.3674, 0.5453], ["O", 0.5574, 0.0282, 0.6265], ["O", 0.8994, 0.0939, 0.757], ["O", 0.1969, 0.1829, 0.4844], ["O", 0.2558, 0.9677, 0.949], ["Zr", 0.7725, 0.9638, 0.7837], ["O", 0.7739, 0.2732, 0.4994], ["O", 0.0466, 0.7256, 0.9555], ["O", 0.2282, 0.0696, 0.8427], ["Zr", 0.0617, 0.7139, 0.7596], ["Zr", 0.5327, 0.494, 0.8382], ["Zr", 0.2402, 0.0123, 0.6375], ["O", 0.4529, 0.3296, 0.7988], ["Mg", 0.6384, 0.6244, 0.5437], ["Zr", 0.9708, 0.2502, 0.6386], ["O", 0.0925, 0.6091, 0.5804], ["Zr", 0.501, 0.736, 0.7629], ["O", 0.6042, 0.6713, 0.8517], ["O", 0.3834, 0.3717, 0.9787], ["O", 0.3259, 0.1746, 0.6586], ["Zr", 0.8044, 0.748, 0.697], ["Zr", 0.2969, 0.2284, 0.8213], ["O", 0.3766, 0.3574, 0.4745], ["O", 0.2003, 0.2992, 0.7637], ["Mg", 0.3378, 0.0277, 0.8958], ["O", 0.8677, 0.8599, 0.9837], ["O", 0.5916, 0.6238, 0.6095], ["O", 0.3745, 0.9057, 0.663], ["O", 0.2867, 0.8436, 0.8708], ["Mg", 0.9453, 0.6307, 0.5363], ["O", 0.185, 0.8295, 0.6091], ["O", 0.3836, 0.088, 0.7772], ["Mg", 0.1599, 0.4386, 0.5876], ["O", 0.9568, 0.6433, 0.8104], ["Zr", 0.9823, 0.004, 0.7004]]}, "structure_after_r2scan": {"lattice_angstrom": [[10.88, 0.0, 0.0], [0.0, 10.88, 0.0], [0.0, 0.0, 30.078]], "sites_fractional": [["Si", 0.9811, 0.9884, 0.456], ["Si", 0.2686, 0.2631, 0.4478], ["Si", 0.0141, 0.524, 0.4507], ["Si", 0.2289, 0.725, 0.4583], ["Si", 0.5189, 0.0226, 0.4472], ["Si", 0.728, 0.2251, 0.4507], ["Si", 0.477, 0.4672, 0.4571], ["Si", 0.7647, 0.7744, 0.4504], ["Si", 0.125, 0.3791, 0.4079], ["Si", 0.3786, 0.1288, 0.4032], ["Si", 0.1299, 0.8776, 0.4134], ["Si", 0.3741, 0.6204, 0.4128], ["Si", 0.6238, 0.3752, 0.4091], ["Si", 0.8777, 0.1252, 0.4078], ["Si", 0.623, 0.8758, 0.4055], ["Si", 0.8745, 0.6316, 0.4059], ["Si", 0.0013, 0.2513, 0.3625], ["Si", 0.2484, 0.9989, 0.3628], ["Si", 0.0052, 0.7561, 0.3627], ["Si", 0.2514, 0.5023, 0.3625], ["Si", 0.5037, 0.254, 0.3601], ["Si", 0.752, 0.0005, 0.3613], ["Si", 0.4969, 0.7451, 0.3634], ["Si", 0.7488, 0.5013, 0.3627], ["Si", 0.125, 0.125, 0.3165], ["Si", 0.375, 0.375, 0.3165], ["Si", 0.125, 0.625, 0.3165], ["Si", 0.375, 0.875, 0.3165], ["Si", 0.625, 0.125, 0.3165], ["Si", 0.875, 0.375, 0.3165], ["Si", 0.625, 0.625, 0.3165], ["Si", 0.875, 0.875, 0.3165], ["Si", 0.0, 0.0, 0.2713], ["Si", 0.25, 0.25, 0.2713], ["Si", 0.0, 0.5, 0.2713], ["Si", 0.25, 0.75, 0.2713], ["Si", 0.5, 0.0, 0.2713], ["Si", 0.75, 0.25, 0.2713], ["Si", 0.5, 0.5, 0.2713], ["Si", 0.75, 0.75, 0.2713], ["Si", 0.125, 0.375, 0.2261], ["Si", 0.375, 0.125, 0.2261], ["Si", 0.125, 0.875, 0.2261], ["Si", 0.375, 0.625, 0.2261], ["Si", 0.625, 0.375, 0.2261], ["Si", 0.875, 0.125, 0.2261], ["Si", 0.625, 0.875, 0.2261], ["Si", 0.875, 0.625, 0.2261], ["Si", 0.0, 0.25, 0.1809], ["Si", 0.25, 0.0, 0.1809], ["Si", 0.0, 0.75, 0.1809], ["Si", 0.25, 0.5, 0.1809], ["Si", 0.5, 0.25, 0.1809], ["Si", 0.75, 0.0, 0.1809], ["Si", 0.5, 0.75, 0.1809], ["Si", 0.75, 0.5, 0.1809], ["Si", 0.125, 0.125, 0.1356], ["Si", 0.375, 0.375, 0.1356], ["Si", 0.125, 0.625, 0.1356], ["Si", 0.375, 0.875, 0.1356], ["Si", 0.625, 0.125, 0.1356], ["Si", 0.875, 0.375, 0.1356], ["Si", 0.625, 0.625, 0.1356], ["Si", 0.875, 0.875, 0.1356], ["Si", 0.9993, 0.9984, 0.0918], ["Si", 0.2538, 0.245, 0.0895], ["Si", 0.0032, 0.4978, 0.0906], ["Si", 0.2515, 0.7475, 0.0884], ["Si", 0.4987, 0.0007, 0.0875], ["Si", 0.7497, 0.2482, 0.0899], ["Si", 0.4983, 0.5014, 0.0904], ["Si", 0.747, 0.7552, 0.09], ["Si", 0.1232, 0.3671, 0.0458], ["Si", 0.3805, 0.1275, 0.039], ["Si", 0.1267, 0.8805, 0.0454], ["Si", 0.3706, 0.616, 0.0417], ["Si", 0.6276, 0.3787, 0.0457], ["Si", 0.8688, 0.1139, 0.046], ["Si", 0.6183, 0.8729, 0.0407], ["Si", 0.8808, 0.6303, 0.0483], ["Si", 0.0082, 0.2248, 0.0036], ["Si", 0.222, 0.0255, 0.9979], ["Si", 0.9833, 0.7728, 0.0025], ["Si", 0.2671, 0.4607, 0.9987], ["Si", 0.4964, 0.2766, 0.9955], ["Si", 0.7678, 0.9734, 0.9959], ["Si", 0.5173, 0.7189, 0.9974], ["Si", 0.7373, 0.5288, 0.0049], ["Zr", 0.4534, 0.7769, 0.8827], ["O", 0.0183, 0.303, 0.5666], ["O", 0.7049, 0.2897, 0.7691], ["O", 0.7497, 0.0167, 0.9438], ["Zr", 0.4922, 0.2015, 0.6408], ["Mg", 0.2472, 0.5005, 0.8967], ["Mg", 0.8401, 0.8718, 0.9076], ["O", 0.5253, 0.497, 0.5082], ["O", 0.6183, 0.3635, 0.8678], ["Zr", 0.1469, 0.1477, 0.5473], ["O", 0.7707, 0.5331, 0.5583], ["O", 0.3246, 0.8011, 0.7469], ["O", 0.0019, 0.034, 0.5082], ["O", 0.3453, 0.4371, 0.6959], ["O", 0.2846, 0.0447, 0.5714], ["O", 0.1143, 0.628, 0.4655], ["O", 0.6475, 0.0324, 0.7404], ["Mg", 0.0064, 0.2519, 0.7494], ["Zr", 0.5058, 0.8109, 0.6398], ["Zr", 0.7781, 0.3291, 0.8352], ["O", 0.7871, 0.2041, 0.8858], ["O", 0.8728, 0.6287, 0.6445], ["O", 0.1385, 0.9375, 0.6903], ["O", 0.7234, 0.7154, 0.4979], ["O", 0.6945, 0.7762, 0.7661], ["O", 0.6787, 0.8441, 0.6606], ["O", 0.1866, 0.4967, 0.956], ["O", 0.991, 0.9592, 0.9049], ["O", 0.3511, 0.6753, 0.6408], ["Mg", 0.9159, 0.1098, 0.9182], ["O", 0.3951, 0.5776, 0.8756], ["O", 0.1986, 0.3756, 0.8506], ["O", 0.5716, 0.2244, 0.6994], ["O", 0.0648, 0.176, 0.6933], ["Zr", 0.9527, 0.5712, 0.9214], ["O", 0.256, 0.2976, 0.5633], ["O", 0.7816, 0.8775, 0.8419], ["O", 0.7016, 0.9805, 0.5604], ["O", 0.8093, 0.4783, 0.9603], ["O", 0.2731, 0.7524, 0.5086], ["Mg", 0.7547, 0.1828, 0.7128], ["O", 0.4579, 0.8489, 0.8158], ["O", 0.8819, 0.5958, 0.7295], ["O", 0.4975, 0.1963, 0.5647], ["O", 0.6563, 0.4955, 0.6869], ["Zr", 0.2825, 0.7066, 0.5741], ["O", 0.5072, 0.9643, 0.8966], ["O", 0.8379, 0.6911, 0.8958], ["O", 0.5861, 0.2369, 0.9532], ["O", 0.6415, 0.1068, 0.8224], ["Zr", 0.47, 0.5336, 0.6613], ["O", 0.9478, 0.4929, 0.4987], ["O", 0.6244, 0.1219, 0.4634], ["O", 0.8131, 0.3423, 0.61], ["Mg", 0.8546, 0.9354, 0.5327], ["O", 0.452, 0.8274, 0.5743], ["O", 0.8391, 0.1092, 0.6604], ["O", 0.4475, 0.5708, 0.7789], ["O", 0.0917, 0.3928, 0.6501], ["Zr", 0.4198, 0.3697, 0.5528], ["O", 0.464, 0.9704, 0.493], ["O", 0.7106, 0.5117, 0.8033], ["Zr", 0.0097, 0.7488, 0.6157], ["O", 0.4155, 0.1855, 0.8749], ["Zr", 0.0523, 0.4781, 0.8251], ["Mg", 0.3087, 0.4589, 0.7597], ["Mg", 0.7622, 0.3134, 0.9398], ["Mg", 0.7387, 0.9862, 0.6268], ["O", 0.9058, 0.8734, 0.6543], ["O", 0.0889, 0.6858, 0.6913], ["O", 0.1166, 0.856, 0.7898], ["Mg", 0.734, 0.5161, 0.6236], ["Zr", 0.5159, 0.0081, 0.5556], ["O", 0.8966, 0.442, 0.8733], ["Zr", 0.5395, 0.1726, 0.7677], ["Zr", 0.7638, 0.4513, 0.7374], ["O", 0.1184, 0.1317, 0.9871], ["O", 0.465, 0.7555, 0.949], ["O", 0.3273, 0.5251, 0.5693], ["O", 0.901, 0.8576, 0.7397], ["O", 0.8667, 0.8838, 0.4673], ["O", 0.9302, 0.2534, 0.9584], ["O", 0.9221, 0.7913, 0.5607], ["Zr", 0.7727, 0.6915, 0.8298], ["Mg", 0.1314, 0.8589, 0.9142], ["O", 0.1532, 0.5593, 0.7752], ["O", 0.0932, 0.5851, 0.8795], ["Zr", 0.2832, 0.9208, 0.8031], ["Mg", 0.9979, 0.5265, 0.6806], ["Zr", 0.585, 0.1286, 0.889], ["O", 0.5214, 0.6955, 0.6974], ["O", 0.0653, 0.0997, 0.6097], ["Mg", 0.2174, 0.2977, 0.6919], ["O", 0.9322, 0.3619, 0.793], ["O", 0.6313, 0.623, 0.9872], ["Mg", 0.2496, 0.7813, 0.6861], ["O", 0.8807, 0.3408, 0.702], ["O", 0.4958, 0.3829, 0.6169], ["Zr", 0.8562, 0.373, 0.5445], ["O", 0.5516, 0.0281, 0.6262], ["O", 0.8914, 0.0956, 0.7551], ["O", 0.1956, 0.1836, 0.484], ["O", 0.2515, 0.9673, 0.9496], ["Zr", 0.7664, 0.9649, 0.7828], ["O", 0.7776, 0.2711, 0.499], ["O", 0.04, 0.7239, 0.9551], ["O", 0.2184, 0.07, 0.8416], ["Zr", 0.0514, 0.7124, 0.7594], ["Zr", 0.5209, 0.4967, 0.8368], ["Zr", 0.2317, 0.0149, 0.6369], ["O", 0.4388, 0.3327, 0.7966], ["Mg", 0.6159, 0.6273, 0.5439], ["Zr", 0.9648, 0.2524, 0.6374], ["O", 0.1054, 0.6119, 0.5854], ["Zr", 0.4931, 0.7389, 0.7619], ["O", 0.5964, 0.6714, 0.8528], ["O", 0.3832, 0.3711, 0.9811], ["O", 0.319, 0.1772, 0.6571], ["Zr", 0.8009, 0.7495, 0.695], ["Zr", 0.2856, 0.2295, 0.8196], ["O", 0.373, 0.3572, 0.4738], ["O", 0.1911, 0.298, 0.7618], ["Mg", 0.3276, 0.0307, 0.8955], ["O", 0.8655, 0.8581, 0.9859], ["O", 0.5815, 0.6278, 0.6102], ["O", 0.3666, 0.9113, 0.663], ["O", 0.2798, 0.8457, 0.8714], ["Mg", 0.8786, 0.6479, 0.5272], ["O", 0.1756, 0.8349, 0.6092], ["O", 0.377, 0.0879, 0.7772], ["Mg", 0.1582, 0.4385, 0.5882], ["O", 0.9456, 0.6435, 0.8102], ["Zr", 0.9742, 0.0053, 0.6988]]}, "definitions": "The barrier for holes is the channel's valence edge less the insulator's, and that for electrons is the insulator's conduction edge less the channel's. By our own rule, the glass's valence edge passes over one filled level for every 20 anions, which in oxides usually puts it 0.2 to 0.7 eV under the highest, and with nitrogen can put it further. Its conduction edge passes over up to as many empty levels that are spread over fewer than ten atoms.", "run_times": ["r²SCAN and HSE06 on the channel's crystal in our DFT code (8 atoms): 26 s on 16 vCPUs (Intel Xeon).", "melt, quench and vibrations of the glass with PET-MAD, 6 runs (104 atoms): 2,075 to 2,590 s each on 4 vCPUs (AMD EPYC).", "r²SCAN relaxation of the glass in our DFT code, 6 runs (104 atoms): 105 to 315 s each on 16 vCPUs (AMD EPYC, Intel Xeon).", "levels of the glass in our DFT code, once with HSE06 and twice with dielectric-dependent PBE0, 6 runs (104 atoms): 206 to 474 s each on 16 vCPUs (AMD EPYC, Intel Xeon).", "melt and quench of the insulator on the channel with PET-MAD, 10 runs (221 atoms): 810 to 1,587 s each on 16 vCPUs (AMD EPYC, Intel Xeon).", "r²SCAN relaxation of the stack in our DFT code, 10 runs (221 atoms): 81 to 308 s each on 16 vCPUs (AMD EPYC, Intel Xeon)."]}